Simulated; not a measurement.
{"formula": "Y3AgZn3", "space_group": "C2/m", "property": "Bader charges", "method": {"name": "r²SCAN, with Bader's analysis of the density", "program": "our DFT code", "known_error": "In our tests on over 100 crystals, our DFT code's and VASP's mean charges of an element differed by 0.01 e in the median, and by about 0.3 e at most, in perchlorates, where our DFT code's match a calculation with all the electrons."}, "notes": ["Sites are numbered by element in the order of the structure's list, and are given only where an element's atoms differ by 0.05 e or more.", "A Bader charge is not an oxidation state: in a salt it's usually smaller, and in an alloy it also counts how the atoms share the space.", "Our own script averages the atoms' charges, and gives any maximum of the density on a bond between two like atoms of a non-metal or metalloid to those atoms.", "Electrons between the atoms, as in an electride, count as an atom's unless the density has a maximum there.", "The remaining notes are on the crystal's structure and ground state.", "r²SCAN can give a metal moments that are too large, or that the real one lacks, and can choose the wrong order."], "caution": "The crystal's structure or ground state is in some doubt; see the notes after the results.", "structure": {"cell": {"a": 11.428, "b": 4.043, "c": 14.534, "beta": 109.88}, "sites": [["Y", "4i", 0.0245, 0, 0.3783], ["Y", "4i", 0.1148, 0, 0.9228], ["Y", "4i", 0.2423, 0, 0.2302], ["Ag", "4i", 0.2634, 0, 0.596], ["Zn", "4i", 0.3809, 0, 0.4564], ["Zn", "4i", 0.3986, 0, 0.9231], ["Zn", "4i", 0.4679, 0, 0.7694]], "relaxed_in": "r²SCAN", "starting_structure": "a calculated one from the Alexandria database"}, "values": {"mean_charges_e": {"Y": 1.53, "Ag": -1.04, "Zn": -1.18}, "charges_of_unlike_sites_e": {"Y1": 1.59, "Y2": 1.47, "Y3": 1.52, "Zn1": -0.6, "Zn2": -1.51, "Zn3": -1.43}, "mean_basin_volumes_Å3": {"Y": 18.6, "Ag": 25.0, "Zn": 25.7}}, "ground_state": {"method": "r²SCAN", "program": "our DFT code", "energy_above_hull_meV_per_atom": 68, "magnetic_order": "ferromagnetic", "kind_of_order_is_decided_in_this_method": false}, "notes_on_the_results": {"notes": ["The remaining notes are on the crystal's structure and ground state.", "The magnetic order is undecided, since the lowest states are too close to rank with confidence."]}, "run_times": {"this_property": ["Our DFT code, r²SCAN single point with Bader charges (14 atoms, 384 k-points, spin-polarised): 2.6 min on 16 vCPUs (Intel Xeon)."]}}